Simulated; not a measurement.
{"series": "Y in the voids of amorphous alloys that are about half Co", "what_changes": "the other metal", "about": "These values are gathered from the members' own records, and the series may have further members that aren't given here. A pair of members is compared in the methods that have both. The methods disagree on it if two put it in opposite orders, each by more than any stated margin, and it's otherwise too close to tell if one is within that margin. Signs are counted likewise. A percentage is null where the mean size is within the margin. Agreement between methods doesn't show that they're right.", "quantities": [{"quantity": "the mean solution energy of an extra atom that was put into a void, against its element, in eV", "methods_and_checks": ["Plane-wave PAW DFT, on paths that a learned potential proposed, in cells of 100 to 120 atoms that learned potentials quenched. The other methods are single points on them, and PBEsol's and RPBE's are scaled to their own volumes. This missed its check. In 16 scored cases in glasses of metals alone, the main method's mean barrier was on average 48% from the measured activation energy of diffusion (Hahn et al., 1987; Dörner and Mehrer, 1991; Sharma et al., 1994; Faupel et al., 2003; Rigoni et al., 2024), and too low in all, where our mark was 20%. So these single hops' barriers and rates shouldn't be taken for those of long-range diffusion. Changes between guests in one glass were off by a mean of 0.18 eV, or 65% of their measured size, and 8 of the 8 over 0.3 eV had the right sign. Ag's mean barrier in CuZr was 32% over a doubtful measurement that we had set aside beforehand. No solution energy was checked. Sites differ, so in nitrides and carbides a case's mean solution energy has a standard error of about 0.24 eV (34% of its typical size), and its mean barrier one of 0.23 eV (18%). In other hosts those are 0.16 eV (26%) and 0.18 eV (16%)."], "members": [{"member": "amorphous Co₅₀Ti₅₀"}, {"member": "amorphous Co₅₀Zr₅₀"}, {"member": "amorphous Co₅₀Ta₅₀"}, {"member": "amorphous Co₅₅W₄₅"}]}, {"quantity": "the mean barrier of the lowest single hop that was found from where it came to rest, in eV", "methods_and_checks": ["Plane-wave PAW DFT, on paths that a learned potential proposed, in cells of 100 to 120 atoms that learned potentials quenched. The other methods are single points on them, and PBEsol's and RPBE's are scaled to their own volumes. This missed its check. In 16 scored cases in glasses of metals alone, the main method's mean barrier was on average 48% from the measured activation energy of diffusion (Hahn et al., 1987; Dörner and Mehrer, 1991; Sharma et al., 1994; Faupel et al., 2003; Rigoni et al., 2024), and too low in all, where our mark was 20%. So these single hops' barriers and rates shouldn't be taken for those of long-range diffusion. Changes between guests in one glass were off by a mean of 0.18 eV, or 65% of their measured size, and 8 of the 8 over 0.3 eV had the right sign. Ag's mean barrier in CuZr was 32% over a doubtful measurement that we had set aside beforehand. No solution energy was checked. Sites differ, so in nitrides and carbides a case's mean solution energy has a standard error of about 0.24 eV (34% of its typical size), and its mean barrier one of 0.23 eV (18%). In other hosts those are 0.16 eV (26%) and 0.18 eV (16%)."], "members": [{"member": "amorphous Co₅₀Ti₅₀"}, {"member": "amorphous Co₅₀Zr₅₀"}, {"member": "amorphous Co₅₀Ta₅₀"}, {"member": "amorphous Co₅₅W₄₅"}]}, {"quantity": "the mean energy at that hop's top, against the guest's element, in eV", "methods_and_checks": ["Plane-wave PAW DFT, on paths that a learned potential proposed, in cells of 100 to 120 atoms that learned potentials quenched. The other methods are single points on them, and PBEsol's and RPBE's are scaled to their own volumes. This missed its check. In 16 scored cases in glasses of metals alone, the main method's mean barrier was on average 48% from the measured activation energy of diffusion (Hahn et al., 1987; Dörner and Mehrer, 1991; Sharma et al., 1994; Faupel et al., 2003; Rigoni et al., 2024), and too low in all, where our mark was 20%. So these single hops' barriers and rates shouldn't be taken for those of long-range diffusion. Changes between guests in one glass were off by a mean of 0.18 eV, or 65% of their measured size, and 8 of the 8 over 0.3 eV had the right sign. Ag's mean barrier in CuZr was 32% over a doubtful measurement that we had set aside beforehand. No solution energy was checked. Sites differ, so in nitrides and carbides a case's mean solution energy has a standard error of about 0.24 eV (34% of its typical size), and its mean barrier one of 0.23 eV (18%). In other hosts those are 0.16 eV (26%) and 0.18 eV (16%)."], "members": [{"member": "amorphous Co₅₀Ti₅₀"}, {"member": "amorphous Co₅₀Zr₅₀"}, {"member": "amorphous Co₅₀Ta₅₀"}, {"member": "amorphous Co₅₅W₄₅"}]}]}